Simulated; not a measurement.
{"material": "amorphous SiO₂/largely crystalline HfO₂ with an oxide layer of Pa, at 3.6×10¹⁴ cations/cm²", "family": "thinner and thicker dipole layers between amorphous silica and largely crystalline hafnia", "design": {"dopant": "Pa", "codopant": null, "share": 50, "cations": 4}, "added_cations_1e14_per_cm2": {"Pa": 3.63}, "method": "Learned potentials made this structure. NEP89 quenched the two films, and PET-MAD relaxed them, and then, with every mass set to 25 u, melted the middle of the stack at 5000 K, held it at 3200 K for 4.5 ps, cooled it to 1400 K in 9 ps and then to 100 K, and relaxed it. r²SCAN at 500 eV (PAW, Γ point, dipole correction) then relaxed it for up to 12 steps, towards 0.12 eV/Å. Atoms tagged 0 stayed where the potentials put them, and those tagged 2 moved as one body. The undoped stacks' and crystalline oxides' values were calculated beforehand in the DFT code, with the same PAW files. A threshold shift is the vacuum step of a blank, which is the same stack with a layer of HfO₂, less this stack's. The blank's layer has as many cations as this one. What HSE06 adds to the blank is taken from a blank with eight. No cell was tested for whether bonds still join the silica to the hafnia.", "check_against_measurements": "At this dose the method failed its check. With La, Al and Y, mean shifts from the blank were 0.165 V off, where predicting no shift gives 0.166, though the three came out in the measured order. From the stack with no layer, which wasn't the check's zero, they were 0.05 V off. The measured values were interpolated or scaled from other doses, and the other elements and quantities are unchecked at this one. No measured shift was compared for Pa.", "limits": "There is no silicon channel, gate metal or fixed charge, and the layer was put at the interface by hand. The potentials have no explicit long-range electrostatics. PET-MAD's energies favour large dipoles more than r²SCAN's do, so it probably exaggerates differences between layers. The slab's free faces can set its gap. The melt's height is fixed by an assumed volume for each oxide, which the added thickness mostly repeats.", "note": "This is one small glass. Its step scatters from glass to glass by 0.6 to 1.2 V, depending on the layer, so only the mean of many is a prediction. A state's shares are as the DFT code divides it among the atoms, and another division would give other shares.", "zero_of_the_shifts": "The blank only adds HfO₂ to HfO₂, which should shift nothing, yet its vacuum step lies 0.21 ± 0.05 V from that of the stack with no layer, for an unknown cause. So the zero of these shifts is unsure by about that much, and those from the blank were mostly more negative than the measured ones.", "threshold_shift_of_all_cells_V": {"mean": -0.233, "standard_error": 0.067, "cells": 126, "mean_from_the_stack_with_no_layer": -0.027}, "r2SCAN": {"vacuum_step_hafnia_less_silica_eV": -0.97, "slab_gap_eV": 2.629, "highest_filled_state_shares": {"Si": 0.0, "O": 0.93, "Hf": 0.05, "Pa": 0.02}, "lowest_empty_state_shares": {"Si": 0.0, "O": 0.11, "Hf": 0.0, "Pa": 0.89}, "threshold_shift_V": -0.893, "largest_force_left_eV_per_angstrom": 0.107, "dopants": {"Pa": {"effective_coordination_number": 5.14, "oxygen_bond_angstrom": 2.165, "share_of_its_oxygens_on_Si": 0.37, "share_of_its_oxygens_on_Hf": 0.58}}, "Si_O_Si_bridges": 43, "oxygens_on_one_Si": 10, "O_O_bonds": 0}, "structure_from_the_learned_potentials": {"cell_angstrom": [10.5, 10.5, 28.0], "elements": "Si O Si O O O O O O Si O O O O Si Si O Si O Si O O O O Si O Si Si O O Si O O Si Si Si O O O Si O Si O O O Si Si Si Si O O O O O O O O O O O Si Si O O Si O O Si O O O O Hf O O O O O O O O O O O Hf Hf Hf O Hf O O O O O Hf Hf O O Hf O Hf O O O Hf O O O O Hf Hf O O Hf O O O O Hf Hf O O Hf Hf O O Hf O O Hf O O O Hf Hf O O O Hf O Hf O Hf O O O O O O Pa O Pa Pa Pa O O O O", "tags": "11101010110010101110000110000110000010011010110111100110111000100001110011112122211211121222111221212222121122212221211121121112211112211221222211111111111111", "positions_angstrom": [[2.435, 1.452, 14.62], [10.4, 0.768, 10.169], [1.125, 8.301, 12.847], [9.895, 1.526, 6.191], [6.786, 1.637, 10.943], [2.95, 8.216, 5.469], [0.678, 1.144, 19.136], [3.954, 6.67, 8.894], [1.839, 2.435, 10.536], [10.253, 0.423, 11.765], [7.539, 0.433, 5.422], [5.524, 9.154, 5.394], [1.042, 7.051, 11.81], [8.316, 4.594, 7.834], [7.342, 0.229, 11.383], [4.426, 3.384, 8.717], [1.331, 0.327, 14.997], [6.923, 5.376, 8.394], [2.665, 1.646, 12.992], [0.412, 2.685, 6.734], [1.203, 8.597, 7.38], [1.874, 0.763, 8.358], [1.94, 2.366, 6.318], [7.315, 4.019, 11.461], [8.178, 5.333, 11.129], [10.326, 4.081, 6.169], [7.068, 9.426, 5.864], [8.041, 10.284, 8.464], [0.317, 2.795, 8.363], [5.613, 8.168, 10.012], [1.677, 4.41, 14.267], [9.375, 7.399, 7.414], [2.1, 6.208, 6.963], [9.219, 7.242, 5.797], [4.06, 9.236, 6.123], [2.875, 1.327, 7.168], [0.16, 1.808, 12.482], [3.12, 4.274, 8.388], [8.546, 5.795, 5.472], [6.029, 2.968, 11.468], [5.038, 9.043, 15.593], [1.636, 7.568, 6.19], [2.596, 8.408, 13.479], [5.764, 4.244, 8.363], [5.035, 6.879, 13.136], [1.586, 2.513, 12.145], [8.265, 1.59, 6.299], [5.119, 7.717, 8.534], [0.379, 6.542, 10.443], [4.801, 3.171, 10.354], [7.67, 9.965, 9.978], [0.289, 7.352, 5.264], [3.415, 0.221, 6.124], [9.743, 5.384, 10.711], [6.277, 9.874, 12.241], [9.588, 9.929, 8.128], [6.253, 6.751, 7.755], [3.926, 1.143, 15.251], [8.731, 0.135, 12.198], [7.849, 1.303, 7.878], [10.303, 8.498, 8.178], [2.657, 5.803, 8.438], [1.477, 5.861, 9.508], [7.112, 9.356, 7.496], [8.732, 4.411, 6.29], [4.313, 8.902, 7.675], [8.168, 8.371, 5.262], [0.969, 1.69, 9.366], [0.701, 9.677, 12.103], [10.364, 7.902, 9.687], [4.19, 2.051, 7.814], [7.878, 3.098, 5.798], [4.08, 9.988, 17.182], [4.408, 3.053, 18.479], [7.516, 8.144, 14.419], [2.329, 0.519, 17.338], [0.697, 4.342, 22.736], [0.379, 5.036, 15.083], [4.198, 4.342, 22.736], [0.698, 9.591, 22.737], [9.45, 1.933, 20.727], [4.236, 0.66, 19.086], [2.491, 8.598, 16.587], [7.698, 9.59, 22.736], [5.607, 2.297, 14.968], [4.034, 4.682, 17.299], [5.868, 6.969, 18.525], [4.2, 9.59, 22.737], [2.42, 7.43, 18.505], [5.949, 9.908, 20.917], [5.947, 1.935, 20.727], [9.45, 9.907, 20.916], [7.318, 5.951, 9.883], [6.008, 5.048, 17.856], [0.653, 4.866, 17.217], [2.448, 8.44, 22.308], [4.195, 7.15, 22.674], [9.772, 3.41, 17.456], [9.449, 3.191, 22.309], [2.36, 6.055, 16.989], [4.199, 5.776, 21.207], [7.701, 4.341, 22.737], [7.701, 7.149, 22.677], [4.2, 1.901, 22.684], [9.37, 7.469, 18.424], [2.448, 4.66, 20.918], [7.357, 8.276, 17.753], [8.066, 6.39, 12.374], [9.45, 4.655, 20.914], [5.949, 3.19, 22.31], [9.45, 8.44, 22.308], [7.703, 0.617, 19.113], [0.699, 7.149, 22.681], [4.2, 0.528, 21.211], [2.443, 7.186, 20.723], [4.014, 5.998, 19.098], [0.7, 1.9, 22.683], [7.092, 0.697, 14.778], [7.822, 4.431, 17.357], [0.654, 9.869, 16.667], [2.45, 1.938, 20.729], [4.26, 8.474, 18.515], [9.325, 1.76, 18.586], [2.449, 3.192, 22.312], [9.372, 5.992, 17.06], [7.741, 3.157, 18.955], [2.604, 1.933, 18.696], [5.95, 4.658, 20.919], [5.95, 7.184, 20.725], [6.126, 1.936, 18.559], [9.597, 8.422, 16.399], [5.896, 0.416, 17.164], [6.828, 2.755, 16.631], [7.7, 0.526, 21.21], [0.698, 5.777, 21.207], [4.598, 3.838, 15.638], [7.816, 6.13, 19.08], [7.699, 1.899, 22.679], [0.7, 0.528, 21.21], [0.629, 6.034, 18.963], [7.701, 5.775, 21.208], [9.452, 7.183, 20.725], [5.949, 8.441, 22.307], [2.45, 9.912, 20.92], [1.929, 2.981, 15.042], [9.453, 0.449, 16.991], [0.028, 7.926, 13.985], [1.472, 4.035, 12.69], [2.796, 5.552, 14.353], [7.43, 9.728, 16.046], [2.108, 3.635, 17.789], [9.035, 6.634, 14.739], [6.303, 7.802, 12.028], [3.739, 7.376, 14.992], [5.596, 2.812, 13.012], [0.66, 8.605, 18.473], [4.857, 6.638, 16.583], [7.785, 5.197, 15.298]]}, "structure_after_r2SCAN": {"cell_angstrom": [10.5, 10.5, 28.0], "elements": "Si O Si O O O O O O Si O O O O Si Si O Si O Si O O O O Si O Si Si O O Si O O Si Si Si O O O Si O Si O O O Si Si Si Si O O O O O O O O O O O Si Si O O Si O O Si O O O O Hf O O O O O O O O O O O Hf Hf Hf O Hf O O O O O Hf Hf O O Hf O Hf O O O Hf O O O O Hf Hf O O Hf O O O O Hf Hf O O Hf Hf O O Hf O O Hf O O O Hf Hf O O O Hf O Hf O Hf O O O O O O Pa O Pa Pa Pa O O O O", "tags": "11101010110010101110000110000110000010011010110111100110111000100001110011112122211211121222111221212222121122212221211121121112211112211221222211111111111111", "positions_angstrom": [[2.195, 1.574, 14.478], [10.313, 0.851, 10.111], [0.975, 8.412, 12.742], [9.895, 1.526, 6.191], [6.749, 1.761, 10.803], [2.95, 8.216, 5.469], [0.367, 1.351, 18.896], [3.954, 6.67, 8.894], [1.837, 2.467, 10.459], [10.143, 0.56, 11.706], [7.539, 0.433, 5.422], [5.524, 9.154, 5.394], [1.008, 7.107, 11.78], [8.316, 4.594, 7.834], [7.263, 0.364, 11.309], [4.426, 3.384, 8.717], [1.039, 0.477, 14.766], [6.914, 5.379, 8.368], [2.576, 1.772, 12.891], [0.412, 2.685, 6.734], [1.203, 8.597, 7.38], [1.874, 0.763, 8.358], [1.94, 2.366, 6.318], [7.251, 4.098, 11.476], [8.138, 5.382, 11.096], [10.326, 4.081, 6.169], [7.068, 9.426, 5.864], [8.041, 10.284, 8.464], [0.317, 2.795, 8.363], [5.619, 8.189, 9.992], [1.503, 4.546, 14.112], [9.375, 7.399, 7.414], [2.1, 6.208, 6.963], [9.219, 7.242, 5.797], [4.06, 9.236, 6.123], [2.875, 1.327, 7.168], [0.085, 1.951, 12.384], [3.12, 4.274, 8.388], [8.546, 5.795, 5.472], [5.973, 3.036, 11.44], [4.902, 9.185, 15.52], [1.636, 7.568, 6.19], [2.427, 8.63, 13.384], [5.764, 4.244, 8.363], [4.842, 7.156, 13.053], [1.518, 2.639, 12.032], [8.265, 1.59, 6.299], [5.116, 7.714, 8.526], [0.359, 6.544, 10.425], [4.733, 3.235, 10.356], [7.654, 10.001, 9.98], [0.289, 7.352, 5.264], [3.415, 0.221, 6.124], [9.717, 5.401, 10.72], [6.144, 10.038, 12.112], [9.588, 9.929, 8.128], [6.237, 6.751, 7.724], [3.64, 1.193, 15.148], [8.623, 0.321, 12.17], [7.849, 1.303, 7.878], [10.303, 8.498, 8.178], [2.657, 5.803, 8.438], [1.472, 5.867, 9.509], [7.112, 9.356, 7.496], [8.732, 4.411, 6.29], [4.313, 8.902, 7.675], [8.168, 8.371, 5.262], [0.954, 1.691, 9.338], [0.525, 9.757, 11.986], [10.331, 7.898, 9.679], [4.19, 2.051, 7.814], [7.878, 3.098, 5.798], [3.804, 10.246, 16.957], [4.104, 3.262, 18.31], [7.302, 8.31, 14.102], [1.997, 0.719, 17.126], [0.389, 4.556, 22.49], [0.169, 5.192, 14.866], [3.89, 4.557, 22.49], [0.39, 9.806, 22.491], [9.142, 2.147, 20.481], [3.939, 0.856, 18.819], [2.246, 8.827, 16.361], [7.39, 9.804, 22.49], [5.419, 2.325, 14.923], [3.768, 4.846, 17.067], [5.557, 7.162, 18.298], [3.891, 9.805, 22.491], [2.158, 7.652, 18.29], [5.641, 10.122, 20.671], [5.639, 2.149, 20.481], [9.141, 10.122, 20.67], [7.322, 5.982, 9.832], [5.721, 5.208, 17.692], [0.408, 5.089, 17.021], [2.14, 8.655, 22.062], [3.887, 7.365, 22.428], [9.506, 3.661, 17.287], [9.141, 3.405, 22.063], [2.097, 6.298, 16.766], [3.891, 5.99, 20.96], [7.392, 4.556, 22.491], [7.393, 7.364, 22.431], [3.892, 2.115, 22.438], [9.08, 7.691, 18.231], [2.14, 4.874, 20.672], [7.077, 8.504, 17.615], [8.017, 6.477, 12.31], [9.141, 4.869, 20.668], [5.641, 3.405, 22.064], [9.141, 8.654, 22.062], [7.384, 0.834, 18.842], [0.39, 7.363, 22.435], [3.892, 0.743, 20.965], [2.135, 7.401, 20.477], [3.709, 6.208, 18.858], [0.391, 2.114, 22.437], [6.962, 0.811, 14.588], [7.579, 4.688, 17.196], [0.364, 10.071, 16.446], [2.142, 2.152, 20.483], [3.999, 8.666, 18.274], [9.026, 1.985, 18.347], [2.14, 3.407, 22.066], [9.156, 6.242, 16.836], [7.46, 3.393, 18.783], [2.299, 2.141, 18.467], [5.642, 4.873, 20.673], [5.641, 7.398, 20.479], [5.85, 2.206, 18.341], [9.228, 8.661, 16.154], [5.578, 0.799, 16.809], [6.681, 2.988, 16.442], [7.392, 0.74, 20.964], [0.39, 5.992, 20.961], [4.35, 3.852, 15.5], [7.546, 6.324, 18.824], [7.391, 2.114, 22.433], [0.392, 0.742, 20.964], [0.352, 6.248, 18.752], [7.393, 5.989, 20.962], [9.144, 7.398, 20.479], [5.64, 8.655, 22.061], [2.142, 10.126, 20.674], [1.676, 3.099, 14.881], [9.172, 0.66, 16.761], [-0.114, 8.032, 13.881], [1.385, 4.176, 12.524], [2.655, 5.651, 14.266], [7.183, 9.918, 15.916], [1.84, 3.846, 17.557], [8.829, 6.806, 14.586], [6.274, 7.969, 12.038], [3.498, 7.562, 14.859], [5.524, 2.828, 12.964], [0.365, 8.806, 18.217], [4.622, 6.755, 16.366], [7.506, 5.459, 15.164]]}, "run_times": ["melt and quench of 2 cells with the learned potential PET-MAD, 64 runs (158 atoms): 2,570 to 5,644 s each on 4 vCPUs (AMD EPYC, Intel Xeon).", "r²SCAN relaxation, 128 runs (158 atoms): 248 to 4,506 s each on 16 vCPUs (AMD EPYC, Intel Xeon).", "HSE06 single point, 4 runs (158 atoms): 393 to 903 s each on 16 vCPUs (AMD EPYC, Intel Xeon)."]}